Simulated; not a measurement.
{"material": "amorphous HfO₂ on InAlAs₂", "family": "amorphous insulators on silicon, germanium and other cubic channels", "design": {"channel": "InAlAs2", "host": "Hf", "guest": null, "share": 0.5, "nitrogen": 0}, "what": "one periodic stack of amorphous HfO₂ and InAlAs₂(001), with two interfaces", "formula": "Al24Hf46In24As40O104", "method": "A stack is periodic, with two abrupt interfaces on InAlAs₂(001), and has no native oxide, interlayer, hydrogen or fixed charge. Both of the channel's faces end in Al and In. The insulator has just enough extra anions to take the electrons of the faces' cut bonds. The channel is an unstrained, ordered cell of eight atoms, and not a random alloy. The insulator was melted and quenched between the faces by the learned potential PET-MAD, with every mass set to 25 u, under restraints that keep the channel whole, its back bonds free of anions, the anions apart and the film unpolarised. Then r²SCAN relaxed it for up to about eight steps at one k-point, with the channel's inner planes held, and lined up the two sides by the potentials at their atoms. The insulator's edges are medians over 6 cells of the glass alone, which PET-MAD quenched and r²SCAN relaxed. They are from PBE0 with 1/ε∞ of exact exchange, in one snapshot of PET-MAD's zero-point and 300 K vibrations. The channel's edges are HSE06's at r²SCAN's lattice, with the valence edge raised as spin–orbit coupling raises r²SCAN's. The code is our DFT code, but for the channel's lattice and spin–orbit shift and the glass's ε∞, which are VASP's.", "check_against_measurements": {"summary": "This method failed its check, against internal photoemission from one group on 12 channels and photoemission from seven groups on silicon. Between channels, a change in the insulator's conduction edge over the channel's valence edge was 0.68 eV off (root mean square), where 0.5 was allowed and predicting no change gives 0.70. A change of insulator was 0.69 eV off for electrons, against 0.64, and 0.87 for holes, against 0.92. Without silica, both were about twice as far off as predicting no change. Against internal photoemission, the conduction edges of insulators other than silica lay 0.5 eV too low on silicon, on average, and 0.5 eV too high on germanium. Barriers for holes were 0.7 eV too high on average, and Al₂O₃'s and HfO₂'s on silicon 0.9 to 2.3 eV too high. Nine of the alloy channels weren't compared, SiGe among them. The channel's gap, which the barrier for electrons subtracts, is unchecked, as are the density, the permittivity and the bonds.", "properties": {}}, "caveats": ["The potential feels no long-range field, and it sets where the ions near the interface end up, and so the interface's dipole. Melting eight pairs again in r²SCAN moved their mean barriers by up to 0.7 eV, and the standard errors leave that out.", "A stack has a gap if r²SCAN gives it over 0.3 eV at its one k-point. The others are averaged in, and the mean is unsound if they are the majority.", "By our own rule, a cell is partly crystallised if its cations' strongest Bragg peak is over half a perfect crystal's. Glassy ones have 0.15 to 0.4 of it, and some lie between.", "The hybrid's gaps of these glasses can miss those of real films by about 2 eV either way. Silica's is 9.9 eV against a measured 8.9 (Afanas'ev and Stesmans, 2000)."], "this_stack": {"electron_barrier_ev": 1.611, "hole_barrier_ev": 3.26, "r2scan_gap_at_one_k_point_ev": 1.35}, "mean_of_all_stacks": {"electron_barrier_ev": 1.93, "hole_barrier_ev": 2.941, "percent_with_a_gap": 100.0}, "partly_crystallised": false, "strongest_bragg_peak_of_the_cations": 0.332, "mean_atom_of_the_channel_faces": {"bonds_to_insulator_anions": 2.188, "bonds_to_insulator_cations": 0.125, "bonds_along_the_face": 0.0, "share_with_under_four_bonds": 0.0}, "largest_force_left_ev_angstrom": 0.032, "quench_ps": 13.8, "structure_from_learned_potential": {"lattice_angstrom": [[11.771, 0.0, 0.0], [0.0, 11.771, 0.0], [0.0, 0.0, 31.457]], "sites_fractional": [["Al", 0.9701, 0.9562, 0.4632], ["In", 0.3103, 0.2779, 0.4776], ["Al", 0.0113, 0.518, 0.4706], ["In", 0.2212, 0.7394, 0.4662], ["Al", 0.5218, 0.0359, 0.4773], ["In", 0.7545, 0.241, 0.4675], ["Al", 0.4993, 0.5156, 0.4673], ["In", 0.7302, 0.7252, 0.4634], ["As", 0.1285, 0.3732, 0.4308], ["As", 0.3917, 0.1252, 0.4238], ["As", 0.1044, 0.8645, 0.4146], ["As", 0.3765, 0.6293, 0.4202], ["As", 0.6212, 0.3817, 0.4224], ["As", 0.8841, 0.1159, 0.4211], ["As", 0.6098, 0.8823, 0.4258], ["As", 0.8883, 0.6218, 0.4179], ["Al", 0.006, 0.2504, 0.378], ["In", 0.2493, 0.0002, 0.3762], ["Al", 0.9935, 0.7441, 0.3705], ["In", 0.2474, 0.4964, 0.3752], ["Al", 0.504, 0.2536, 0.3757], ["In", 0.7444, 0.9949, 0.3741], ["Al", 0.4981, 0.7534, 0.3759], ["In", 0.7513, 0.4986, 0.3729], ["As", 0.1142, 0.125, 0.3274], ["As", 0.3858, 0.375, 0.3274], ["As", 0.1142, 0.625, 0.3274], ["As", 0.3858, 0.875, 0.3274], ["As", 0.6142, 0.125, 0.3274], ["As", 0.8858, 0.375, 0.3274], ["As", 0.6142, 0.625, 0.3274], ["As", 0.8858, 0.875, 0.3274], ["Al", 0.0, 0.0, 0.2806], ["In", 0.25, 0.25, 0.2806], ["Al", 0.0, 0.5, 0.2806], ["In", 0.25, 0.75, 0.2806], ["Al", 0.5, 0.0, 0.2806], ["In", 0.75, 0.25, 0.2806], ["Al", 0.5, 0.5, 0.2806], ["In", 0.75, 0.75, 0.2806], ["As", 0.1142, 0.375, 0.2339], ["As", 0.3858, 0.125, 0.2339], ["As", 0.1142, 0.875, 0.2339], ["As", 0.3858, 0.625, 0.2339], ["As", 0.6142, 0.375, 0.2339], ["As", 0.8858, 0.125, 0.2339], ["As", 0.6142, 0.875, 0.2339], ["As", 0.8858, 0.625, 0.2339], ["Al", 0.0, 0.25, 0.1871], ["In", 0.25, 0.0, 0.1871], ["Al", 0.0, 0.75, 0.1871], ["In", 0.25, 0.5, 0.1871], ["Al", 0.5, 0.25, 0.1871], ["In", 0.75, 0.0, 0.1871], ["Al", 0.5, 0.75, 0.1871], ["In", 0.75, 0.5, 0.1871], ["As", 0.1142, 0.125, 0.1403], ["As", 0.3858, 0.375, 0.1403], ["As", 0.1142, 0.625, 0.1403], ["As", 0.3858, 0.875, 0.1403], ["As", 0.6142, 0.125, 0.1403], ["As", 0.8858, 0.375, 0.1403], ["As", 0.6142, 0.625, 0.1403], ["As", 0.8858, 0.875, 0.1403], ["Al", 0.9957, 0.0024, 0.0912], ["In", 0.245, 0.256, 0.0926], ["Al", 0.9943, 0.4997, 0.0912], ["In", 0.2533, 0.7497, 0.0935], ["Al", 0.495, 0.0044, 0.094], ["In", 0.7512, 0.2514, 0.0913], ["Al", 0.5039, 0.4944, 0.0936], ["In", 0.7618, 0.7413, 0.0923], ["As", 0.1067, 0.3708, 0.0427], ["As", 0.3825, 0.1321, 0.0459], ["As", 0.128, 0.8895, 0.049], ["As", 0.3978, 0.6259, 0.0482], ["As", 0.6114, 0.3702, 0.0439], ["As", 0.8844, 0.1296, 0.0384], ["As", 0.6234, 0.8844, 0.0525], ["As", 0.903, 0.6325, 0.0413], ["Al", 0.0224, 0.2202, 0.9858], ["In", 0.2453, 0.0247, 0.9936], ["Al", 0.1112, 0.8006, 0.9809], ["In", 0.2336, 0.5277, 0.0069], ["Al", 0.5016, 0.2387, 0.9942], ["In", 0.7198, 0.0218, 0.9974], ["Al", 0.5247, 0.7558, 0.0053], ["In", 0.7422, 0.5185, 0.0048], ["O", 0.6267, 0.8384, 0.7242], ["O", 0.551, 0.0352, 0.8747], ["O", 0.836, 0.0521, 0.7302], ["Hf", 0.3314, 0.8368, 0.7357], ["Hf", 0.576, 0.9112, 0.6694], ["O", 0.4442, 0.8427, 0.9704], ["Hf", 0.9374, 0.7134, 0.904], ["O", 0.1018, 0.5068, 0.6789], ["O", 0.9086, 0.4397, 0.4973], ["O", 0.0855, 0.8038, 0.5557], ["Hf", 0.2618, 0.6696, 0.8207], ["Hf", 0.9866, 0.8276, 0.8053], ["Hf", 0.8642, 0.9681, 0.6175], ["O", 0.8963, 0.8491, 0.4916], ["O", 0.2188, 0.0691, 0.6459], ["O", 0.2046, 0.5144, 0.7816], ["Hf", 0.2857, 0.1504, 0.8821], ["O", 0.3011, 0.6833, 0.5258], ["O", 0.4224, 0.8584, 0.8905], ["O", 0.7156, 0.4822, 0.9417], ["Hf", 0.0434, 0.9828, 0.9153], ["O", 0.2256, 0.6866, 0.727], ["O", 0.9148, 0.3784, 0.6865], ["O", 0.5641, 0.6314, 0.4934], ["O", 0.4714, 0.5512, 0.5955], ["O", 0.3962, 0.9948, 0.7503], ["O", 0.9974, 0.8579, 0.869], ["O", 0.1434, 0.0691, 0.8777], ["O", 0.0882, 0.6248, 0.4994], ["O", 0.2902, 0.9548, 0.5829], ["O", 0.6791, 0.9558, 0.9356], ["O", 0.9872, 0.8219, 0.9507], ["O", 0.1139, 0.7739, 0.648], ["O", 0.9651, 0.5993, 0.741], ["O", 0.0573, 0.0396, 0.4937], ["O", 0.7012, 0.2157, 0.8826], ["Hf", 0.1705, 0.6526, 0.5644], ["O", 0.5228, 0.4941, 0.7203], ["Hf", 0.0809, 0.3454, 0.7127], ["O", 0.2063, 0.6873, 0.9748], ["O", 0.6195, 0.4078, 0.8094], ["O", 0.0253, 0.179, 0.7087], ["O", 0.5834, 0.9044, 0.8011], ["O", 0.473, 0.0581, 0.6253], ["O", 0.1957, 0.9187, 0.7109], ["O", 0.9986, 0.9871, 0.6606], ["O", 0.221, 0.3159, 0.8854], ["Hf", 0.0671, 0.6879, 0.6994], ["O", 0.2465, 0.2389, 0.7874], ["Hf", 0.5081, 0.5366, 0.8232], ["O", 0.7387, 0.3285, 0.7366], ["O", 0.8928, 0.166, 0.6383], ["O", 0.1684, 0.5026, 0.5983], ["Hf", 0.5874, 0.6169, 0.5581], ["Hf", 0.3401, 0.5364, 0.7325], ["O", 0.786, 0.6456, 0.521], ["Hf", 0.504, 0.9832, 0.9333], ["O", 0.9293, 0.6257, 0.6537], ["O", 0.0342, 0.9787, 0.7877], ["O", 0.3668, 0.2719, 0.6304], ["Hf", 0.8374, 0.2075, 0.7], ["Hf", 0.7743, 0.6979, 0.642], ["O", 0.9324, 0.6635, 0.8399], ["Hf", 0.3774, 0.8395, 0.5461], ["O", 0.0049, 0.316, 0.9451], ["Hf", 0.3803, 0.426, 0.9128], ["Hf", 0.447, 0.9305, 0.8334], ["O", 0.5428, 0.4481, 0.8834], ["O", 0.8102, 0.8036, 0.7939], ["O", 0.7286, 0.5946, 0.5963], ["Hf", 0.5664, 0.3488, 0.7511], ["O", 0.4371, 0.3297, 0.9581], ["Hf", 0.577, 0.2875, 0.8532], ["Hf", 0.8401, 0.4803, 0.7342], ["O", 0.3408, 0.5423, 0.6647], ["O", 0.4691, 0.2381, 0.7158], ["O", 0.8722, 0.3837, 0.5967], ["O", 0.357, 0.0751, 0.8298], ["O", 0.6378, 0.6227, 0.7815], ["Hf", 0.619, 0.5984, 0.9205], ["O", 0.3556, 0.0793, 0.9328], ["O", 0.4778, 0.9452, 0.5163], ["Hf", 0.089, 0.4263, 0.9122], ["Hf", 0.1346, 0.9813, 0.5421], ["O", 0.2318, 0.4712, 0.9428], ["O", 0.9963, 0.3937, 0.7636], ["O", 0.4406, 0.3985, 0.4959], ["Hf", 0.387, 0.1531, 0.7703], ["O", 0.4292, 0.694, 0.7099], ["O", 0.7386, 0.8778, 0.6501], ["O", 0.4096, 0.2838, 0.8658], ["Hf", 0.0705, 0.1354, 0.6281], ["O", 0.6233, 0.6719, 0.9787], ["O", 0.5107, 0.7642, 0.5786], ["Hf", 0.5352, 0.1891, 0.6577], ["O", 0.5948, 0.1615, 0.4931], ["Hf", 0.3259, 0.7463, 0.9301], ["O", 0.7578, 0.0654, 0.5858], ["Hf", 0.5948, 0.6612, 0.7226], ["Hf", 0.74, 0.0549, 0.8843], ["Hf", 0.9263, 0.7391, 0.5405], ["O", 0.6054, 0.0593, 0.6922], ["O", 0.1722, 0.1437, 0.5707], ["O", 0.4059, 0.4078, 0.7808], ["O", 0.3923, 0.2114, 0.5389], ["O", 0.7023, 0.2425, 0.6598], ["Hf", 0.028, 0.9906, 0.725], ["O", 0.0942, 0.0986, 0.9673], ["O", 0.3418, 0.5165, 0.8519], ["Hf", 0.5536, 0.2946, 0.5334], ["O", 0.431, 0.6034, 0.9292], ["Hf", 0.2325, 0.892, 0.6447], ["O", 0.3235, 0.8267, 0.8015], ["O", 0.002, 0.0177, 0.5826], ["O", 0.3936, 0.8629, 0.6675], ["O", 0.9877, 0.8235, 0.7308], ["Hf", 0.3365, 0.132, 0.5931], ["O", 0.5964, 0.6509, 0.857], ["O", 0.6353, 0.454, 0.5381], ["O", 0.9742, 0.5851, 0.5709], ["O", 0.772, 0.0211, 0.8239], ["O", 0.1042, 0.3104, 0.6407], ["O", 0.0917, 0.447, 0.8463], ["O", 0.7531, 0.2849, 0.534], ["O", 0.569, 0.1167, 0.9734], ["O", 0.8603, 0.8039, 0.5926], ["Hf", 0.0158, 0.5431, 0.8009], ["O", 0.2918, 0.7419, 0.6037], ["O", 0.2492, 0.8923, 0.5047], ["O", 0.5871, 0.2516, 0.5937], ["O", 0.1049, 0.7045, 0.8001], ["Hf", 0.2598, 0.4046, 0.644], ["O", 0.5372, 0.2085, 0.7949], ["O", 0.8324, 0.518, 0.7984], ["Hf", 0.2553, 0.382, 0.821], ["Hf", 0.7573, 0.6588, 0.8268], ["O", 0.7718, 0.6874, 0.8951], ["O", 0.8923, 0.0502, 0.9116], ["Hf", 0.8106, 0.4716, 0.5455], ["O", 0.746, 0.5967, 0.6995], ["O", 0.0061, 0.571, 0.9199], ["Hf", 0.7644, 0.2289, 0.5973], ["O", 0.5935, 0.7124, 0.6557], ["O", 0.1984, 0.8925, 0.9471], ["O", 0.2534, 0.376, 0.7081], ["Hf", 0.4279, 0.6735, 0.6362], ["Hf", 0.7257, 0.9434, 0.7722], ["O", 0.2359, 0.7119, 0.8795], ["Hf", 0.998, 0.4838, 0.6261], ["O", 0.4053, 0.6306, 0.7853]]}, "structure_after_r2scan": {"lattice_angstrom": [[11.771, 0.0, 0.0], [0.0, 11.771, 0.0], [0.0, 0.0, 31.457]], "sites_fractional": [["Al", 0.9696, 0.9586, 0.4625], ["In", 0.309, 0.2803, 0.476], ["Al", 0.9996, 0.5205, 0.4671], ["In", 0.21, 0.736, 0.4719], ["Al", 0.5233, 0.034, 0.478], ["In", 0.7536, 0.2436, 0.4672], ["Al", 0.4935, 0.5152, 0.4685], ["In", 0.7488, 0.7402, 0.4621], ["As", 0.1263, 0.3741, 0.431], ["As", 0.3912, 0.1246, 0.4246], ["As", 0.1058, 0.8635, 0.4162], ["As", 0.3696, 0.632, 0.4229], ["As", 0.618, 0.3818, 0.4233], ["As", 0.8826, 0.1182, 0.4212], ["As", 0.6081, 0.881, 0.4265], ["As", 0.8833, 0.622, 0.4142], ["Al", 0.0054, 0.2508, 0.3775], ["In", 0.2487, 0.9992, 0.3767], ["Al", 0.9962, 0.7462, 0.3703], ["In", 0.2476, 0.4978, 0.3755], ["Al", 0.5026, 0.2522, 0.3759], ["In", 0.7434, 0.9947, 0.3742], ["Al", 0.4951, 0.7507, 0.3767], ["In", 0.7465, 0.4954, 0.3719], ["As", 0.1142, 0.125, 0.3274], ["As", 0.3858, 0.375, 0.3274], ["As", 0.1142, 0.625, 0.3274], ["As", 0.3858, 0.875, 0.3274], ["As", 0.6142, 0.125, 0.3274], ["As", 0.8858, 0.375, 0.3274], ["As", 0.6142, 0.625, 0.3274], ["As", 0.8858, 0.875, 0.3274], ["Al", 0.0, 0.0, 0.2806], ["In", 0.25, 0.25, 0.2806], ["Al", 0.0, 0.5, 0.2806], ["In", 0.25, 0.75, 0.2806], ["Al", 0.5, 0.0, 0.2806], ["In", 0.75, 0.25, 0.2806], ["Al", 0.5, 0.5, 0.2806], ["In", 0.75, 0.75, 0.2806], ["As", 0.1142, 0.375, 0.2339], ["As", 0.3858, 0.125, 0.2339], ["As", 0.1142, 0.875, 0.2339], ["As", 0.3858, 0.625, 0.2339], ["As", 0.6142, 0.375, 0.2339], ["As", 0.8858, 0.125, 0.2339], ["As", 0.6142, 0.875, 0.2339], ["As", 0.8858, 0.625, 0.2339], ["Al", 0.0, 0.25, 0.1871], ["In", 0.25, 0.0, 0.1871], ["Al", 0.0, 0.75, 0.1871], ["In", 0.25, 0.5, 0.1871], ["Al", 0.5, 0.25, 0.1871], ["In", 0.75, 0.0, 0.1871], ["Al", 0.5, 0.75, 0.1871], ["In", 0.75, 0.5, 0.1871], ["As", 0.1142, 0.125, 0.1403], ["As", 0.3858, 0.375, 0.1403], ["As", 0.1142, 0.625, 0.1403], ["As", 0.3858, 0.875, 0.1403], ["As", 0.6142, 0.125, 0.1403], ["As", 0.8858, 0.375, 0.1403], ["As", 0.6142, 0.625, 0.1403], ["As", 0.8858, 0.875, 0.1403], ["Al", 0.9961, 0.0019, 0.0912], ["In", 0.2457, 0.2551, 0.0929], ["Al", 0.9941, 0.5, 0.091], ["In", 0.2535, 0.7492, 0.0941], ["Al", 0.4966, 0.0028, 0.0939], ["In", 0.7513, 0.2512, 0.0916], ["Al", 0.5041, 0.4941, 0.0939], ["In", 0.7635, 0.7398, 0.0927], ["As", 0.1067, 0.3692, 0.0428], ["As", 0.3841, 0.1315, 0.0463], ["As", 0.1276, 0.887, 0.0495], ["As", 0.398, 0.6261, 0.0487], ["As", 0.6109, 0.3699, 0.0444], ["As", 0.8852, 0.1293, 0.0389], ["As", 0.6248, 0.882, 0.0526], ["As", 0.9045, 0.6341, 0.0409], ["Al", 0.0243, 0.2195, 0.9869], ["In", 0.2472, 0.0223, 0.9951], ["Al", 0.115, 0.7989, 0.9811], ["In", 0.2356, 0.5261, 0.0074], ["Al", 0.503, 0.2377, 0.9949], ["In", 0.7213, 0.0207, 0.9983], ["Al", 0.5263, 0.753, 0.0058], ["In", 0.7416, 0.519, 0.0064], ["O", 0.6295, 0.8393, 0.7249], ["O", 0.5553, 0.0349, 0.875], ["O", 0.8455, 0.0482, 0.73], ["Hf", 0.3381, 0.8334, 0.7357], ["Hf", 0.5849, 0.9136, 0.6689], ["O", 0.4493, 0.8403, 0.97], ["Hf", 0.9419, 0.7111, 0.9046], ["O", 0.1058, 0.5031, 0.6805], ["O", 0.9036, 0.4406, 0.4963], ["O", 0.0847, 0.8122, 0.5552], ["Hf", 0.2657, 0.6682, 0.8206], ["Hf", 0.9909, 0.8266, 0.8064], ["Hf", 0.8725, 0.9605, 0.6156], ["O", 0.892, 0.8508, 0.4903], ["O", 0.2253, 0.0684, 0.6474], ["O", 0.2089, 0.5134, 0.7824], ["Hf", 0.2898, 0.1505, 0.8829], ["O", 0.282, 0.6868, 0.5336], ["O", 0.423, 0.8608, 0.8906], ["O", 0.7195, 0.4795, 0.9429], ["Hf", 0.0464, 0.9825, 0.9163], ["O", 0.231, 0.6823, 0.7275], ["O", 0.9203, 0.3738, 0.6873], ["O", 0.5484, 0.6303, 0.4967], ["O", 0.4836, 0.5492, 0.5969], ["O", 0.3962, 0.9946, 0.7523], ["O", 0.0014, 0.8569, 0.8694], ["O", 0.148, 0.0686, 0.8795], ["O", 0.0554, 0.6401, 0.4946], ["O", 0.2967, 0.9547, 0.584], ["O", 0.6828, 0.9575, 0.936], ["O", 0.9911, 0.8215, 0.9511], ["O", 0.1263, 0.7556, 0.6423], ["O", 0.974, 0.5975, 0.7412], ["O", 0.0563, 0.0386, 0.4943], ["O", 0.707, 0.2169, 0.8829], ["Hf", 0.1681, 0.6713, 0.5811], ["O", 0.5305, 0.4939, 0.722], ["Hf", 0.0877, 0.3419, 0.7135], ["O", 0.2105, 0.6862, 0.9752], ["O", 0.6244, 0.4073, 0.8097], ["O", 0.0305, 0.1752, 0.7092], ["O", 0.5855, 0.9013, 0.8022], ["O", 0.481, 0.0553, 0.6267], ["O", 0.1994, 0.905, 0.7098], ["O", 0.0091, 0.9802, 0.6592], ["O", 0.2249, 0.3155, 0.8857], ["Hf", 0.0717, 0.6865, 0.6996], ["O", 0.2495, 0.2404, 0.787], ["Hf", 0.513, 0.5364, 0.8231], ["O", 0.7437, 0.3281, 0.7369], ["O", 0.8992, 0.1652, 0.639], ["O", 0.1739, 0.5042, 0.6017], ["Hf", 0.5942, 0.6188, 0.5572], ["Hf", 0.3458, 0.5344, 0.7327], ["O", 0.7843, 0.6466, 0.5211], ["Hf", 0.5074, 0.9828, 0.9335], ["O", 0.9353, 0.6225, 0.6555], ["O", 0.0425, 0.9732, 0.7867], ["O", 0.373, 0.2688, 0.6317], ["Hf", 0.8421, 0.2091, 0.6992], ["Hf", 0.7837, 0.6966, 0.6404], ["O", 0.9361, 0.6608, 0.8409], ["Hf", 0.3812, 0.8381, 0.5471], ["O", 0.01, 0.3136, 0.9453], ["Hf", 0.3842, 0.4259, 0.9134], ["Hf", 0.4476, 0.931, 0.8336], ["O", 0.5478, 0.4472, 0.8841], ["O", 0.8137, 0.8032, 0.7954], ["O", 0.7374, 0.59, 0.5963], ["Hf", 0.572, 0.3465, 0.7517], ["O", 0.439, 0.3294, 0.959], ["Hf", 0.5812, 0.2875, 0.8538], ["Hf", 0.8462, 0.4795, 0.7339], ["O", 0.3488, 0.5396, 0.6651], ["O", 0.4757, 0.236, 0.7164], ["O", 0.878, 0.3821, 0.5965], ["O", 0.3614, 0.0775, 0.8307], ["O", 0.6422, 0.6253, 0.7823], ["Hf", 0.6237, 0.5954, 0.9213], ["O", 0.3599, 0.0806, 0.9336], ["O", 0.4811, 0.947, 0.5187], ["Hf", 0.0931, 0.4241, 0.9126], ["Hf", 0.1396, 0.9839, 0.5414], ["O", 0.2345, 0.4682, 0.9436], ["O", 0.0018, 0.3926, 0.7638], ["O", 0.4383, 0.3958, 0.4967], ["Hf", 0.39, 0.1537, 0.7706], ["O", 0.4367, 0.6915, 0.7097], ["O", 0.7494, 0.8765, 0.6516], ["O", 0.4147, 0.2833, 0.867], ["Hf", 0.0766, 0.1334, 0.6281], ["O", 0.6249, 0.6672, 0.98], ["O", 0.5181, 0.7636, 0.5797], ["Hf", 0.5411, 0.1888, 0.6577], ["O", 0.5981, 0.1594, 0.4936], ["Hf", 0.3296, 0.7454, 0.9306], ["O", 0.7636, 0.061, 0.5867], ["Hf", 0.6031, 0.6612, 0.723], ["Hf", 0.743, 0.0557, 0.8843], ["Hf", 0.9362, 0.7311, 0.5363], ["O", 0.6155, 0.0602, 0.6931], ["O", 0.1802, 0.1443, 0.5719], ["O", 0.4113, 0.4072, 0.7813], ["O", 0.3977, 0.2093, 0.5401], ["O", 0.7079, 0.2427, 0.6595], ["Hf", 0.0174, 0.9905, 0.7248], ["O", 0.0947, 0.0959, 0.969], ["O", 0.3471, 0.5151, 0.8522], ["Hf", 0.5549, 0.2917, 0.5333], ["O", 0.4338, 0.6018, 0.9299], ["Hf", 0.2418, 0.8933, 0.6465], ["O", 0.3284, 0.8246, 0.8021], ["O", 0.0075, 0.0225, 0.5823], ["O", 0.4023, 0.8696, 0.671], ["O", 0.9876, 0.8201, 0.7286], ["Hf", 0.3442, 0.1303, 0.5934], ["O", 0.6002, 0.6494, 0.8578], ["O", 0.6365, 0.4519, 0.5382], ["O", 0.9877, 0.5917, 0.5743], ["O", 0.7735, 0.0204, 0.8238], ["O", 0.1103, 0.3084, 0.6419], ["O", 0.0959, 0.4472, 0.8469], ["O", 0.7569, 0.2829, 0.5346], ["O", 0.5714, 0.1154, 0.9747], ["O", 0.8676, 0.7986, 0.5916], ["Hf", 0.02, 0.5411, 0.8013], ["O", 0.3097, 0.7506, 0.6086], ["O", 0.2555, 0.894, 0.5055], ["O", 0.5921, 0.2481, 0.5937], ["O", 0.1081, 0.704, 0.801], ["Hf", 0.2659, 0.4029, 0.6448], ["O", 0.5403, 0.2084, 0.7957], ["O", 0.8373, 0.5179, 0.7979], ["Hf", 0.2595, 0.3818, 0.8215], ["Hf", 0.7615, 0.6576, 0.8276], ["O", 0.7763, 0.6837, 0.8964], ["O", 0.8955, 0.0498, 0.9116], ["Hf", 0.8089, 0.4669, 0.5456], ["O", 0.7529, 0.5961, 0.7005], ["O", 0.0138, 0.5714, 0.9211], ["Hf", 0.7694, 0.2247, 0.597], ["O", 0.6045, 0.7123, 0.6563], ["O", 0.2026, 0.8913, 0.9478], ["O", 0.2599, 0.3748, 0.7087], ["Hf", 0.4422, 0.6695, 0.6369], ["Hf", 0.7258, 0.9399, 0.7728], ["O", 0.2419, 0.7096, 0.8795], ["Hf", 0.0036, 0.4804, 0.6265], ["O", 0.4092, 0.6295, 0.7852]]}, "definitions": "The barrier for holes is the channel's valence edge less the insulator's, and that for electrons is the insulator's conduction edge less the channel's. By our own rule, the glass's valence edge passes over one filled level for every 20 anions, which in oxides usually puts it 0.2 to 0.7 eV under the highest, and with nitrogen can put it further. Its conduction edge passes over up to as many empty levels that are spread over fewer than ten atoms.", "run_times": ["r²SCAN and HSE06 on the channel's crystal in our DFT code (8 atoms): 322 s on 16 vCPUs (Intel Xeon).", "melt, quench and vibrations of the glass with PET-MAD, 6 runs (99 atoms): 858 to 1,550 s each on 4 vCPUs (AMD EPYC, Intel Xeon).", "r²SCAN relaxation of the glass in our DFT code, 6 runs (99 atoms): 121 to 575 s each on 16 vCPUs (AMD EPYC, Intel Xeon).", "levels of the glass in our DFT code, once with HSE06 and twice with dielectric-dependent PBE0, 6 runs (99 atoms): 457 to 883 s each on 16 vCPUs (AMD EPYC, Intel Xeon).", "melt and quench of the insulator on the channel with PET-MAD, 10 runs (238 atoms): 552 to 1,368 s each on 16 vCPUs (AMD EPYC, Intel Xeon).", "r²SCAN relaxation of the stack in our DFT code, 10 runs (238 atoms): 371 to 813 s each on 16 vCPUs (AMD EPYC, Intel Xeon)."]}